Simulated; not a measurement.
{"material": "amorphous SiO₂/largely crystalline HfO₂ with an oxide layer of 75% Ti and 25% Nb", "family": "dipole layers between amorphous silica and largely crystalline hafnia", "design": {"dopant": "Ti", "codopant": "Nb", "share": 25}, "added_cations_1e14_per_cm2": {"Nb": 1.81, "Ti": 5.44}, "method": "Learned potentials made this structure. NEP89 quenched the two films, and PET-MAD relaxed them, and then, with every mass set to 25 u, melted the middle of the stack at 5000 K, held it at 3200 K for 4.5 ps, cooled it to 1400 K in 9 ps and then to 100 K, and relaxed it. r²SCAN at 500 eV (PAW, Γ point, dipole correction) then relaxed it for up to 12 steps, towards 0.12 eV/Å. Atoms tagged 0 stayed where the potentials put them, and those tagged 2 moved as one body. The undoped stacks' and crystalline oxides' values were calculated beforehand in the DFT code, with the same PAW files. A threshold shift is the vacuum step of a blank, which is the same stack with a layer of HfO₂, less this stack's.", "check_against_measurements": "This method missed its check: for six elements, differences between mean shifts were 0.32 V off, where 0.25 was allowed and predicting no change gives 0.44. That supports a large change's direction, and not its size. The other quantities are unchecked. No measured shift was compared for Nb. Measured with Ti alone, in other stacks: about +0.25 V for 1 nm of its oxide (Maeng et al., Applied Physics Letters 96, 082905, 2010).", "limits": "There is no silicon channel, gate metal or fixed charge, and the layer was put at the interface by hand. The potentials have no explicit long-range electrostatics. PET-MAD's energies favour large dipoles more than r²SCAN's do, so it probably exaggerates differences between layers. The slab's free faces can set its gap. The melt's height is fixed by an assumed volume for each oxide, which the added thickness mostly repeats.", "note": "This is one small glass. Its step scatters from glass to glass by 0.6 to 1.2 V, depending on the layer, so only the mean of many is a prediction. A state's shares are as the DFT code divides it among the atoms, and another division would give other shares.", "zero_of_the_shifts": "The blank only adds HfO₂ to HfO₂, which should shift nothing, yet its vacuum step lies 0.26 ± 0.05 V from that of the stack with no layer, for an unknown cause. So the zero of these shifts is unsure by about that much, and those from the blank were mostly more negative than the measured ones. This layer's mean shift is negative from the blank and positive from the stack with no layer, so the calculation doesn't show which way it moves a threshold.", "threshold_shift_of_all_cells_V": {"mean": -0.107, "standard_error": 0.066, "cells": 125, "mean_from_the_stack_with_no_layer": 0.155}, "r2SCAN": {"vacuum_step_hafnia_less_silica_eV": -1.484, "slab_gap_eV": 3.201, "highest_filled_state_shares": {"Si": 0.0, "O": 0.95, "Hf": 0.04, "Ti": 0.01, "Nb": 0.0}, "lowest_empty_state_shares": {"Si": 0.0, "O": 0.18, "Hf": 0.01, "Ti": 0.78, "Nb": 0.03}, "threshold_shift_V": 0.217, "largest_force_left_eV_per_angstrom": 0.08, "dopants": {"Nb": {"effective_coordination_number": 4.52, "oxygen_bond_angstrom": 1.918, "share_of_its_oxygens_on_Si": 0.5, "share_of_its_oxygens_on_Hf": 0.2}, "Ti": {"effective_coordination_number": 4.47, "oxygen_bond_angstrom": 1.885, "share_of_its_oxygens_on_Si": 0.25, "share_of_its_oxygens_on_Hf": 0.54}}, "Si_O_Si_bridges": 43, "oxygens_on_one_Si": 10, "O_O_bonds": 0}, "structure_from_the_learned_potentials": {"cell_angstrom": [10.5, 10.5, 29.0], "elements": "Si O Si O O O O O O Si O O Si O O O Si O O O Si O O O Si O O O O O Si O Si Si Si Si Si Si O O O O O Si Si O O O Si O O Si O Si Si O O Si O Si O O O O Si O O O O O Si O O O O Hf O O O O Hf O O Hf O Hf Hf O O O O O Hf O Hf O Hf O Hf Hf Hf O Hf O Hf O Hf O Hf O O Hf O O Hf O Hf O O O O O O Hf Hf Hf Hf O O O O Hf O O O O O O O O O Hf O O O O Ti Ti O O O O O Ti Ti O O Nb O O O O Ti O O O O Nb Ti", "tags": "1101011001111011100000001111101011110001110010010010100110011011100100011222211212221212111121121112121222112221121122111211122112222222111122121111111111111111111111111", "positions_angstrom": [[7.535, 7.598, 12.249], [5.066, 0.908, 15.164], [9.562, 9.841, 6.46], [3.583, 10.232, 12.349], [8.583, 8.67, 5.852], [0.393, 2.665, 12.036], [1.59, 0.162, 10.723], [3.155, 3.699, 8.015], [9.185, 4.072, 5.755], [3.677, 5.344, 11.486], [3.929, 0.275, 9.75], [2.619, 8.406, 10.065], [6.705, 8.484, 9.521], [2.905, 9.26, 7.747], [5.144, 8.647, 9.146], [6.203, 2.706, 10.272], [3.67, 9.275, 9.147], [1.441, 1.63, 7.45], [7.373, 2.01, 5.934], [2.531, 6.176, 7.465], [7.741, 3.559, 6.386], [5.068, 5.57, 7.744], [2.299, 7.861, 5.524], [6.284, 1.317, 8.206], [3.103, 0.652, 11.087], [0.893, 2.672, 9.61], [7.776, 6.068, 12.708], [5.014, 4.471, 11.691], [9.69, 0.551, 11.197], [8.574, 0.166, 7.477], [9.098, 9.613, 10.785], [7.752, 3.458, 8.041], [3.786, 6.651, 14.298], [7.297, 2.375, 9.153], [5.938, 3.155, 11.785], [10.22, 2.033, 10.636], [7.122, 0.737, 6.949], [2.515, 6.272, 5.847], [0.587, 4.054, 7.47], [3.873, 6.482, 12.652], [5.164, 2.09, 12.721], [3.569, 5.657, 9.882], [2.121, 0.061, 5.546], [1.067, 1.28, 5.882], [6.712, 7.608, 15.028], [4.037, 5.784, 5.37], [10.129, 0.573, 5.547], [1.228, 8.583, 12.27], [3.575, 5.255, 8.299], [0.416, 9.106, 6.971], [7.355, 3.453, 12.54], [7.108, 8.424, 6.55], [2.933, 8.017, 14.487], [5.492, 5.781, 6.184], [1.964, 9.177, 6.421], [7.674, 9.737, 9.98], [8.791, 8.6, 12.022], [1.657, 3.068, 8.187], [7.347, 8.009, 8.11], [1.956, 3.104, 12.306], [6.742, 7.501, 10.82], [6.373, 9.893, 6.391], [7.787, 3.9, 16.298], [2.259, 4.622, 11.839], [1.28, 9.055, 10.717], [0.985, 2.749, 5.172], [1.237, 5.369, 5.299], [8.758, 2.352, 9.932], [6.233, 7.219, 5.918], [6.572, 4.59, 5.858], [0.334, 4.105, 5.87], [10.342, 8.865, 9.991], [3.657, 2.992, 16.24], [2.264, 8.218, 22.007], [0.501, 3.284, 23.822], [4.013, 7.104, 22.294], [5.758, 5.698, 21.808], [0.459, 9.578, 19.826], [4.039, 1.598, 20.187], [7.517, 0.477, 23.759], [5.738, 0.196, 19.746], [4.009, 3.288, 23.82], [0.507, 0.475, 23.765], [4.006, 1.853, 22.296], [9.468, 4.021, 18.019], [0.513, 7.101, 22.3], [9.34, 5.407, 19.678], [7.504, 3.287, 23.818], [9.03, 9.162, 18.141], [9.047, 6.547, 17.906], [0.428, 6.893, 19.991], [9.309, 0.718, 15.147], [9.255, 4.437, 23.395], [5.751, 3.889, 14.595], [5.768, 5.221, 19.657], [2.251, 0.441, 21.81], [9.179, 0.162, 19.74], [0.867, 2.53, 16.265], [7.677, 2.841, 18.057], [2.254, 4.436, 23.395], [2.314, 0.174, 19.751], [5.756, 2.969, 22.0], [0.627, 8.29, 18.294], [4.005, 5.728, 23.762], [0.502, 1.851, 22.293], [4.019, 8.536, 23.822], [7.437, 7.943, 18.632], [2.187, 4.132, 17.906], [5.758, 4.438, 23.389], [7.512, 8.537, 23.82], [5.763, 8.221, 21.999], [4.005, 8.113, 18.444], [0.444, 1.584, 20.185], [9.256, 5.697, 21.814], [2.257, 5.535, 19.625], [1.67, 0.22, 14.34], [9.266, 9.689, 23.391], [9.266, 8.219, 22.007], [3.918, 4.301, 19.749], [9.291, 4.447, 14.456], [7.456, 1.552, 19.939], [0.517, 8.534, 23.828], [2.322, 9.313, 18.232], [3.915, 2.768, 18.311], [0.576, 2.742, 18.478], [7.508, 1.853, 22.289], [5.765, 9.686, 23.39], [4.279, 9.005, 16.539], [4.035, 9.508, 19.993], [5.76, 0.444, 21.808], [7.504, 5.729, 23.767], [7.512, 7.104, 22.295], [4.009, 0.477, 23.764], [2.254, 2.965, 22.01], [9.261, 0.444, 21.804], [2.249, 5.693, 21.812], [5.886, 9.203, 18.335], [6.795, 8.259, 13.538], [3.953, 6.807, 20.139], [3.033, 5.428, 15.058], [0.507, 5.726, 23.772], [2.264, 9.686, 23.396], [7.63, 4.269, 19.693], [9.255, 2.971, 22.002], [7.279, 0.874, 17.047], [5.776, 6.658, 18.255], [2.399, 9.348, 13.426], [1.991, 4.167, 15.948], [7.758, 6.385, 15.36], [5.245, 6.889, 15.014], [7.603, 6.748, 20.193], [2.544, 2.966, 13.854], [0.492, 5.23, 16.148], [0.578, 0.786, 15.63], [9.166, 5.168, 16.397], [9.447, 1.385, 18.065], [5.784, 3.577, 18.242], [7.59, 4.649, 14.001], [0.261, 9.817, 16.663], [2.966, 2.214, 11.378], [0.584, 4.293, 19.902], [7.113, 8.88, 16.055], [8.644, 10.313, 16.545], [4.927, 0.966, 17.951], [7.52, 9.476, 20.096], [2.215, 1.539, 18.306], [2.252, 6.886, 18.113], [4.496, 2.544, 14.505], [5.473, 10.262, 16.594]]}, "structure_after_r2SCAN": {"cell_angstrom": [10.5, 10.5, 29.0], "elements": "Si O Si O O O O O O Si O O Si O O O Si O O O Si O O O Si O O O O O Si O Si Si Si Si Si Si O O O O O Si Si O O O Si O O Si O Si Si O O Si O Si O O O O Si O O O O O Si O O O O Hf O O O O Hf O O Hf O Hf Hf O O O O O Hf O Hf O Hf O Hf Hf Hf O Hf O Hf O Hf O Hf O O Hf O O Hf O Hf O O O O O O Hf Hf Hf Hf O O O O Hf O O O O O O O O O Hf O O O O Ti Ti O O O O O Ti Ti O O Nb O O O O Ti O O O O Nb Ti", "tags": "1101011001111011100000001111101011110001110010010010100110011011100100011222211212221212111121121112121222112221121122111211122112222222111122121111111111111111111111111", "positions_angstrom": [[7.43, 7.593, 12.206], [4.772, 0.967, 15.054], [9.562, 9.841, 6.46], [3.382, 10.256, 12.388], [8.583, 8.67, 5.852], [0.237, 2.702, 11.98], [1.515, 0.122, 10.595], [3.155, 3.699, 8.015], [9.185, 4.072, 5.755], [3.552, 5.381, 11.455], [3.909, 0.231, 9.81], [2.564, 8.37, 10.036], [6.658, 8.476, 9.495], [2.905, 9.26, 7.747], [5.108, 8.631, 9.096], [6.094, 2.805, 10.224], [3.637, 9.253, 9.158], [1.441, 1.63, 7.45], [7.373, 2.01, 5.934], [2.531, 6.176, 7.465], [7.741, 3.559, 6.386], [5.068, 5.57, 7.744], [2.299, 7.861, 5.524], [6.284, 1.317, 8.206], [2.986, 0.638, 11.072], [0.802, 2.657, 9.573], [7.617, 6.068, 12.686], [4.881, 4.512, 11.722], [9.647, 0.52, 11.146], [8.574, 0.166, 7.477], [9.028, 9.587, 10.752], [7.752, 3.458, 8.041], [3.557, 6.71, 14.222], [7.217, 2.408, 9.148], [5.797, 3.185, 11.755], [10.12, 2.025, 10.59], [7.122, 0.737, 6.949], [2.515, 6.272, 5.847], [0.587, 4.054, 7.47], [3.682, 6.552, 12.584], [4.98, 2.114, 12.649], [3.531, 5.684, 9.858], [2.121, 0.061, 5.546], [1.067, 1.28, 5.882], [6.486, 7.685, 14.931], [4.037, 5.784, 5.37], [10.129, 0.573, 5.547], [1.084, 8.564, 12.176], [3.575, 5.255, 8.299], [0.416, 9.106, 6.971], [7.196, 3.443, 12.552], [7.108, 8.424, 6.55], [2.645, 8.029, 14.448], [5.492, 5.781, 6.184], [1.964, 9.177, 6.421], [7.594, 9.74, 9.974], [8.711, 8.571, 11.989], [1.657, 3.068, 8.187], [7.347, 8.009, 8.11], [1.798, 3.133, 12.206], [6.67, 7.477, 10.769], [6.373, 9.893, 6.391], [7.495, 4.035, 16.165], [2.128, 4.644, 11.739], [1.193, 9.02, 10.622], [0.985, 2.749, 5.172], [1.237, 5.369, 5.299], [8.636, 2.333, 9.971], [6.233, 7.219, 5.918], [6.572, 4.59, 5.858], [0.334, 4.105, 5.87], [10.242, 8.832, 9.918], [3.364, 3.065, 16.132], [1.922, 8.321, 21.875], [0.158, 3.388, 23.69], [3.67, 7.208, 22.162], [5.416, 5.801, 21.676], [0.112, 9.689, 19.705], [3.71, 1.701, 20.058], [7.175, 0.581, 23.627], [5.407, 0.306, 19.617], [3.666, 3.392, 23.688], [0.165, 0.579, 23.633], [3.664, 1.957, 22.164], [9.155, 4.14, 17.902], [0.17, 7.205, 22.168], [9.024, 5.526, 19.563], [7.162, 3.391, 23.686], [8.702, 9.3, 18.016], [8.798, 6.696, 17.806], [0.103, 7.005, 19.893], [8.957, 0.85, 15.014], [8.913, 4.54, 23.263], [5.501, 3.95, 14.532], [5.433, 5.342, 19.522], [1.909, 0.544, 21.678], [8.841, 0.283, 19.606], [0.564, 2.635, 16.123], [7.339, 2.984, 17.929], [1.912, 4.54, 23.264], [1.978, 0.269, 19.621], [5.414, 3.072, 21.868], [0.275, 8.391, 18.194], [3.663, 5.832, 23.63], [0.16, 1.954, 22.161], [3.677, 8.64, 23.69], [7.112, 8.065, 18.499], [1.884, 4.215, 17.789], [5.415, 4.542, 23.258], [7.17, 8.64, 23.688], [5.421, 8.324, 21.867], [3.66, 8.222, 18.329], [0.088, 1.698, 20.046], [8.913, 5.8, 21.683], [1.934, 5.629, 19.5], [1.283, 0.273, 14.168], [8.923, 9.793, 23.259], [8.924, 8.322, 21.875], [3.594, 4.406, 19.635], [9.103, 4.484, 14.422], [7.12, 1.674, 19.8], [0.175, 8.637, 23.696], [1.973, 9.407, 18.118], [3.595, 2.869, 18.201], [0.253, 2.846, 18.346], [7.166, 1.956, 22.157], [5.423, 9.79, 23.258], [3.935, 9.108, 16.43], [3.7, 9.616, 19.866], [5.418, 0.548, 21.676], [7.161, 5.833, 23.635], [7.17, 7.208, 22.163], [3.667, 0.581, 23.632], [1.912, 3.068, 21.878], [8.919, 0.547, 21.672], [1.907, 5.796, 21.68], [5.549, 9.306, 18.221], [6.632, 8.302, 13.436], [3.632, 6.908, 20.009], [2.819, 5.46, 14.946], [0.164, 5.829, 23.64], [1.922, 9.79, 23.264], [7.306, 4.392, 19.548], [8.912, 3.075, 21.87], [6.938, 0.994, 16.952], [5.452, 6.771, 18.123], [2.14, 9.377, 13.39], [1.734, 4.222, 15.827], [7.544, 6.485, 15.29], [5.016, 6.98, 14.918], [7.27, 6.862, 20.056], [2.324, 3.006, 13.765], [0.256, 5.354, 16.085], [0.234, 0.898, 15.461], [8.946, 5.288, 16.305], [9.121, 1.502, 17.914], [5.456, 3.703, 18.105], [7.386, 4.668, 13.99], [-0.062, 9.971, 16.541], [2.802, 2.205, 11.317], [0.262, 4.401, 19.774], [6.81, 8.961, 15.966], [8.323, 10.468, 16.446], [4.593, 1.064, 17.827], [7.192, 9.587, 19.969], [1.884, 1.642, 18.191], [1.91, 6.983, 18.002], [4.256, 2.619, 14.403], [5.149, 10.34, 16.486]]}, "run_times": ["melt and quench of 2 cells with the learned potential PET-MAD, 64 runs (169 atoms): 2,472 to 5,498 s each on 4 vCPUs (AMD EPYC, Intel Xeon).", "r²SCAN relaxation, 127 runs (169 atoms): 113 to 826 s each on 16 vCPUs (AMD EPYC, Intel Xeon).", "HSE06 single point, 4 runs (169 atoms): 507 to 950 s each on 16 vCPUs (AMD EPYC, Intel Xeon)."]}